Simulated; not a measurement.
{"subject": "A step of wet etching: the Ge–Ge bond of GeH(OH)₂–GeH₃, attacked in water by H₂O₂ with F⁻, as an oxidant, with 3 further water molecules", "context": "The cluster is a free molecule that stands for one site of germanium, with no lattice to hold it. The etchant is met in buffered HF with H₂O₂. Clusters and etchants are crossed systematically, so this needn't be a workable etch, and one step's rate isn't a film's etch rate.", "cluster_smiles": "[OH][GeH:1]([OH])[GeH3:2]", "etchant_smiles": "[OH:3][OH:4].[F-]", "numbered_atoms": "1 is the centre, 2 leaves it, and 3 or an atom like it attacks, and parts from 4. Protons on N, O, S and halogens are free to move, so the names are of the starting forms.", "total_charge": -1, "method": {"search": "A learned potential (OrbMol-v2), with a correction for the solvent that we fitted to DFT, searched at random for the complexes, intermediates and saddles, with protons passing directly or by way of the other molecules. It kept only paths on which the named etchant breaks the named bond, though a water may bind the centre too, and which leave the cluster's other bonds whole. So an attack by another of the molecules, on another bond or on a capping group may be faster. Most of that search ran on a quicker network that we taught to copy the potential, which then refined the lowest. All structures are closed shells, so no path by way of radicals, or of the solid's own electrons and holes, was searched.", "structures_and_vibrations": "B3LYP-D4 in PySCF, in a C-PCM continuum of water with SMD's radii (but at least 2 Å for metals), then converged the lowest candidates, followed each saddle downhill to both its ends by relaxations in short steps, and gave the vibrations, by differences of its forces. Its basis is def2-SVP on H to F, and def2-TZVP on heavier atoms without the main groups' f functions, with diffuse functions on N, chalcogens and halogens. Every structure, vibration and energy here is from DFT or beyond. ", "energies": "Final energies are single points by PySCF, in the def2-TZVPD basis with density fitting, in SMD's continuum of water at 25 °C, with SMD18's radii for Br and I and at least 2 Å for each metal. Elements past Kr have def2's scalar-relativistic core potentials, and there is no other relativity, no spin–orbit coupling and no counterpoise correction. The second continuum is C-PCM, with 1.2 times the van der Waals radii (1.32 Å for H, and at least 2.4 Å for metals) and no surface tensions. The values in a vacuum are on the same structures. There most ions with two or more negative charges don't bind their last electrons, which only the basis holds in. CCSD(T) is a composite estimate of its basis limit in a vacuum, with ωB97M-V's solvation energy added: Hartree–Fock in quadruple zeta, MP2's correlation extrapolated from triple and quadruple zeta (both by PySCF), and Psi4's DLPNO-CCSD(T) less its local MP2 in triple zeta, with its normal cut-offs, but for a tight one on pairs and looser ones on triples. The bases are jun-cc-pV(n+d)Z for H, B to F and Al to Cl, cc-pwCVnZ for the d block, and aug-cc-pwCVnZ less its highest diffuse shell for the heavier p block, with core potentials from Cu on. The d block's outer cores and the heavier p block's d shells are correlated, and other cores are frozen. On 14 small reactions of ours, the local approximation was 0.014 eV (0.6% of their mean size) from canonical CCSD(T) on average, and at most 0.04 eV (3%), and bound every complex a little too weakly.", "charges_and_bond_orders": "Charges, Wiberg's bond orders (both in intrinsic atomic orbitals) and frontier levels are ωB97M-V's in SMD. Atoms are numbered by their lines in that point's own structure, and angles are in degrees.", "free_energies": "A free energy adds to each method's energy the zero-point and thermal terms of a rigid rotor and harmonic oscillator, with Grimme's free-rotor entropy for soft modes, at 1 mol/L. Each state is the lowest arrangement that was found for it, with no symmetry number or entropy of conformers, so values are for one bond. Changes of conformer and of hydrogen bonds, the moves of protons away from an intermediate's centre or within the reactants' and products' complexes, and a metal's uptake of water are all taken to be fast.", "barriers_and_rates": "The barrier is the largest rise in free energy along the path, from the separate reactants, their complex, or any intermediate that is reached before that rise's top. B3LYP-D4, with estimated thermal terms, judges which minima off the path are so reached. But where such a minimum seemed deep enough to raise the barrier, and its way in lay within about 30 kJ/mol of that top, ωB97M-V at 25 °C settles it for all methods. Every method's barrier is along the path that is lowest by ωB97M-V, which needn't be its own lowest. Rates are Eyring's, with no tunnelling or recrossing. The continuum is that of pure water at 25 °C at every temperature, which is a rough stand-in for a hot or concentrated bath, and its own entropy is counted in the energy. Bringing molecules together costs a gas's entropy here, so a barrier from the separate reactants probably grows too fast with temperature, by roughly 15 kJ/mol in 100 K, and these rates give no reliable activation energy."}, "known_errors": "These calculations missed their check against measurements, in every method. On 31 measured rates of molecules in water, ωB97M-V's barriers are 13 kJ/mol (17%) off on average, which is over a hundredfold in rate. It orders 49 of 53 clearly different pairs of molecules' rates rightly, but its differences are about as far off as the measured ones are large. Against 19 etch rates of Si, Ge and their compounds, each taken as one site's barrier, it's 27 kJ/mol (30%) off, and orders only 16 of 21 clear pairs rightly, so it doesn't predict selectivities. Its 22 activation energies are 30 kJ/mol (51%) too low on average. No molecule tested an oxidation, fluoride's attack on Si, or any bond of Si or Ge but Si–O, and nothing tested HfO₂, ZrO₂, a low-k film or any III–V compound but AlN. For bonds of Ge, ωB97M-V rightly makes SiGe slower than Si in TMAH, but with a barrier 40 kJ/mol (46%) too high. That of Ge in H₂O₂ is 57 (83%) too high, which wrongly makes it slower than Si there, though it really etches far faster. In our oxidations by peroxides, ωB97M-V is on average 14 kJ/mol (about 12% of the barrier) above CCSD(T) at 100 highest saddles whose O–O is over 1.7 Å, by up to 49, but on average level with it at 292 shorter ones. So a barrier with a long O–O is probably too high, and its choice between two mechanisms with unlike O–O lengths is unreliable. The products' complex is the lowest oxidised form that was found, which may lie further steps beyond the last saddle. In our own tests, three new searches in place of the one, with an earlier and less thorough way of following them up, moved 102 barriers by 4 kJ/mol (6%) on average, 13 of them by over 10, and by at most 26. Converging and vibrating the structures again in a triple-zeta basis on every atom moved 21 smaller cases' barriers by 1.2 kJ/mol (1.4%) on average, and by at most 4. The forces leave out the grid's response. Adding it, on a finer grid, moved 34 structures' free energies by 0.3 kJ/mol on average (0.4% of a typical barrier), and by at most 3.", "separate_reactants": {"about": "The zero of every level is the cluster alone at 1 mol/L, and the etchant together with its waters at 1 mol/L, each in the continuum. That leaves out the coming together of F⁻ and H₂O₂ from a dilute bath, whose free energy is −6 kJ/mol by ωB97M-V at 1 mol/L, from three waters round each. The etchant's waters are arranged as in a further search, for forms with fewer hydrogen bonds, whose softer vibrations lower the free energy. ", "cluster": {"centre": "Ge2", "centre's_charge": 1.05, "centre's_neighbours": [{"atoms": "Ge2–Ge4", "group": "GeH₃, which leaves", "length_ang": 2.439, "bond_order": 0.94, "charge": 0.25}, {"atoms": "Ge2–O1", "group": "OH", "length_ang": 1.823, "bond_order": 0.74, "charge": -0.89, "hydrogen_bonds_accepted": 0, "angle_from_the_leaving_atom": 111}, {"atoms": "Ge2–O3", "group": "OH", "length_ang": 1.823, "bond_order": 0.74, "charge": -0.89, "hydrogen_bonds_accepted": 0, "angle_from_the_leaving_atom": 111}, {"atoms": "Ge2–H6", "group": "H", "length_ang": 1.534, "bond_order": 0.93, "charge": -0.1, "angle_from_the_leaving_atom": 121}], "highest_filled_eV": -9.793, "lowest_empty_eV": 1.009}, "etchant_with_its_waters": {"molecules": "H₂O₂ + F⁻ + 3 H₂O", "highest_filled_eV": -10.671, "imaginary_modes_counted_as_real_per_cm": ["10i"]}}, "mechanism": "oxidation in several steps", "lowest_path_found": [{"point": "the reactants' complex", "molecules": "Ge₂H₆O₂ + H₂O₂ + F⁻ + 3 H₂O", "free_energy_at_25_C_kJ_per_mol": {"ωB97M-V": 34.3, "PBE0-D3(BJ)": 26.2, "r²SCAN-D4": 20.9, "LC-ωPBE-D3(BJ)": 38.1, "ωB97M-V in C-PCM": 24.1}, "energy_without_thermal_terms_by_ωB97M-V_kJ_per_mol": -57.0, "centre": "Ge2", "centre's_charge": 1.04, "centre's_neighbours": [{"atoms": "Ge2–Ge4", "group": "GeH₃, which leaves", "length_ang": 2.444, "bond_order": 0.93, "charge": 0.23}, {"atoms": "Ge2–O1", "group": "OH", "length_ang": 1.803, "bond_order": 0.78, "charge": -0.92, "hydrogen_bonds_accepted": 0, "angle_from_the_leaving_atom": 113}, {"atoms": "Ge2–O3", "group": "OH", "length_ang": 1.826, "bond_order": 0.73, "charge": -0.86, "hydrogen_bonds_accepted": 1, "angle_from_the_leaving_atom": 110}, {"atoms": "Ge2–H12", "group": "H", "length_ang": 1.537, "bond_order": 0.93, "charge": -0.1, "angle_from_the_leaving_atom": 118}]}, {"point": "saddle 1", "what": "Between the two ends of its descents, Ge2–O5 forms, H17 moves from O5 to O9 and H21 moves from O9 to F7.", "unstable_mode_per_cm": "285i", "that_mode_mostly_changes": ["O5–H17", "O9–H17"], "free_energy_at_25_C_kJ_per_mol": {"ωB97M-V": 87.4, "PBE0-D3(BJ)": 80.0, "r²SCAN-D4": 65.7, "LC-ωPBE-D3(BJ)": 93.1, "ωB97M-V in C-PCM": 69.7}, "energy_without_thermal_terms_by_ωB97M-V_kJ_per_mol": 5.3, "centre": "Ge2", "centre's_charge": 1.02, "centre's_neighbours": [{"atoms": "Ge2–Ge4", "group": "GeH₃, which leaves", "length_ang": 2.441, "bond_order": 0.93, "charge": 0.25}, {"atoms": "Ge2–O1", "group": "OH", "length_ang": 1.866, "bond_order": 0.64, "charge": -0.81, "hydrogen_bonds_accepted": 2, "angle_from_the_leaving_atom": 117}, {"atoms": "Ge2–O3", "group": "OH", "length_ang": 1.905, "bond_order": 0.6, "charge": -0.95, "hydrogen_bonds_accepted": 0, "angle_from_the_leaving_atom": 95}, {"atoms": "Ge2–O5", "group": "O(O)", "length_ang": 2.172, "bond_order": 0.33, "charge": -0.5, "hydrogen_bonds_accepted": 1, "angle_from_the_leaving_atom": 89}, {"atoms": "Ge2–H12", "group": "H", "length_ang": 1.543, "bond_order": 0.88, "charge": -0.13, "angle_from_the_leaving_atom": 130}], "other_changing_bonds": [{"atoms": "O5–H17", "length_ang": 1.327, "bond_order": 0.33}, {"atoms": "F7–H21", "length_ang": 1.317, "bond_order": 0.27}, {"atoms": "O9–H17", "length_ang": 1.12, "bond_order": 0.52}, {"atoms": "O9–H21", "length_ang": 1.08, "bond_order": 0.57}]}, {"point": "intermediate 1", "what": "an adduct", "molecules": "Ge₂H₇O₄⁻ + HF + 3 H₂O", "free_energy_at_25_C_kJ_per_mol": {"ωB97M-V": 71.9, "PBE0-D3(BJ)": 70.6, "r²SCAN-D4": 58.3, "LC-ωPBE-D3(BJ)": 80.7, "ωB97M-V in C-PCM": 52.8}, "energy_without_thermal_terms_by_ωB97M-V_kJ_per_mol": -3.6, "centre": "Ge2", "centre's_charge": 1.02, "centre's_neighbours": [{"atoms": "Ge2–Ge4", "group": "GeH₃, which leaves", "length_ang": 2.445, "bond_order": 0.92, "charge": 0.24}, {"atoms": "Ge2–O1", "group": "OH", "length_ang": 1.84, "bond_order": 0.69, "charge": -0.85, "hydrogen_bonds_accepted": 1, "angle_from_the_leaving_atom": 115}, {"atoms": "Ge2–O3", "group": "OH", "length_ang": 1.923, "bond_order": 0.58, "charge": -0.89, "hydrogen_bonds_accepted": 1, "angle_from_the_leaving_atom": 99}, {"atoms": "Ge2–O6", "group": "O(O)", "length_ang": 2.217, "bond_order": 0.29, "charge": -0.46, "hydrogen_bonds_accepted": 2, "angle_from_the_leaving_atom": 84}, {"atoms": "Ge2–H12", "group": "H", "length_ang": 1.537, "bond_order": 0.89, "charge": -0.12, "angle_from_the_leaving_atom": 129}]}, {"point": "saddle 2", "what": "Between the two ends of its descents, Ge4–O5 forms, Ge2–Ge4 breaks, O5–O6 breaks and H18 moves from F7 to O6.", "unstable_mode_per_cm": "537i", "that_mode_mostly_changes": ["O5–O6", "Ge4–O5"], "free_energy_at_25_C_kJ_per_mol": {"ωB97M-V": 145.2, "PBE0-D3(BJ)": 124.9, "r²SCAN-D4": 87.3, "LC-ωPBE-D3(BJ)": 173.5, "ωB97M-V in C-PCM": 123.5}, "energy_without_thermal_terms_by_ωB97M-V_kJ_per_mol": 66.9, "centre": "Ge2", "centre's_charge": 1.18, "centre's_neighbours": [{"atoms": "Ge2–Ge4", "group": "GeH₃(O), which leaves", "length_ang": 2.596, "bond_order": 0.63, "charge": 0.21}, {"atoms": "Ge2–O1", "group": "OH", "length_ang": 1.881, "bond_order": 0.6, "charge": -0.87, "hydrogen_bonds_accepted": 1, "angle_from_the_leaving_atom": 93}, {"atoms": "Ge2–O3", "group": "OH", "length_ang": 1.856, "bond_order": 0.65, "charge": -0.87, "hydrogen_bonds_accepted": 1, "angle_from_the_leaving_atom": 143}, {"atoms": "Ge2–O5", "group": "O(Ge)(O)", "length_ang": 1.892, "bond_order": 0.6, "charge": -0.56, "hydrogen_bonds_accepted": 0, "angle_from_the_leaving_atom": 65}, {"atoms": "Ge2–H12", "group": "H", "length_ang": 1.544, "bond_order": 0.87, "charge": -0.14, "angle_from_the_leaving_atom": 110}], "other_changing_bonds": [{"atoms": "Ge4–O5", "length_ang": 2.47, "bond_order": 0.23}, {"atoms": "O5–O6", "length_ang": 1.686, "bond_order": 0.72}, {"atoms": "O6–H18", "length_ang": 1.359, "bond_order": 0.3}, {"atoms": "F7–H18", "length_ang": 1.037, "bond_order": 0.52}]}, {"point": "the products' complex", "molecules": "Ge₂H₆O₃ + F⁻ + 4 H₂O", "free_energy_at_25_C_kJ_per_mol": {"ωB97M-V": -353.2, "PBE0-D3(BJ)": -343.1, "r²SCAN-D4": -356.9, "LC-ωPBE-D3(BJ)": -348.3, "ωB97M-V in C-PCM": -357.1}, "energy_without_thermal_terms_by_ωB97M-V_kJ_per_mol": -438.0, "centre": "Ge2", "centre's_charge": 1.47, "centre's_neighbours": [{"atoms": "Ge2–Ge4", "group": "GeH₃(O), which leaves", "length_ang": 3.254, "bond_order": 0, "charge": 0.82}, {"atoms": "Ge2–O1", "group": "OH", "length_ang": 1.779, "bond_order": 0.81, "charge": -0.91, "hydrogen_bonds_accepted": 0}, {"atoms": "Ge2–O3", "group": "OH", "length_ang": 1.787, "bond_order": 0.78, "charge": -0.91, "hydrogen_bonds_accepted": 0}, {"atoms": "Ge2–O6", "group": "O(Ge)", "length_ang": 1.797, "bond_order": 0.72, "charge": -0.93, "hydrogen_bonds_accepted": 1}, {"atoms": "Ge2–H12", "group": "H", "length_ang": 1.523, "bond_order": 0.9, "charge": -0.1}]}], "barrier": {"at_25_C_kJ_per_mol": {"ωB97M-V": 145.2, "PBE0-D3(BJ)": 124.9, "r²SCAN-D4": 87.3, "LC-ωPBE-D3(BJ)": 173.5, "ωB97M-V in C-PCM": 123.5}, "range_over_the_methods_kJ_per_mol": 86.2, "that_range_as_percent_of_ωB97M-V's_barrier": 59, "by_ωB97M-V_it_runs": "from the separate reactants to saddle 2", "its_parts_by_ωB97M-V_kJ_per_mol": {"energy_in_a_vacuum": -18.6, "the_continuum": 85.5, "zero_point_energy": 8.0, "thermal_enthalpy": -8.8, "minus_T_times_entropy": 79.1}, "the_same_rise_by_the_structures'_B3LYP-D4_kJ_per_mol": 121.8}, "rates": [{"celsius": 25, "barrier_by_ωB97M-V_kJ_per_mol": 145.2, "log10_of_the_rate_per_second_with_1_mol_per_L_of_etchant_with_its_parts_together": {"ωB97M-V": -12.7, "PBE0-D3(BJ)": -9.1, "r²SCAN-D4": -2.5, "LC-ωPBE-D3(BJ)": -17.6, "ωB97M-V in C-PCM": -8.8}}, {"celsius": 80, "barrier_by_ωB97M-V_kJ_per_mol": 159.1, "log10_of_the_rate_per_second_with_1_mol_per_L_of_etchant_with_its_parts_together": {"ωB97M-V": -10.7, "PBE0-D3(BJ)": -7.7, "r²SCAN-D4": -2.1, "LC-ωPBE-D3(BJ)": -14.8, "ωB97M-V in C-PCM": -7.4}}], "net_reaction": {"about": "That bond's reaction with the neutral reagent, between separate molecules in the continuum with no explicit water, each at 1 mol/L but for water, which is pure. The path's own products may differ from these, as by taking up water. Against eight measured equilibria, ωB97M-V's net reactions are 28 kJ/mol (109%) too favourable for the four in which HF replaces a borate's OH, and 6 (47%) off on average for the rest.", "smiles": "OO + [OH][GeH]([OH])[GeH3] >> O + [OH][GeH]([OH])[O][GeH3]", "free_energy_at_25_C_kJ_per_mol": {"ωB97M-V": -373.8, "PBE0-D3(BJ)": -357.1, "r²SCAN-D4": -367.5, "LC-ωPBE-D3(BJ)": -372.7, "CCSD(T)": -381.3, "ωB97M-V in C-PCM": -374.1}, "energy_without_thermal_terms_by_ωB97M-V_kJ_per_mol": -387.8}, "other_saddles_or_held_points": {"about": "These are the structures' own B3LYP-D4 energies, with no thermal terms, above the reactants' complex. None is on the paths above.", "list": [{"between": ["the reactants' complex", "an adduct"], "is_a_saddle": false, "energy_kJ_per_mol": 37.3, "changing_bonds_ang": ["Ge–F 3.37"]}, {"between": ["the reactants' complex", "the products' complex"], "is_a_saddle": true, "energy_kJ_per_mol": 122.8, "changing_bonds_ang": ["Ge–Ge 2.60", "Ge–O 1.92", "Ge–O 2.52", "O–O 1.68", "O–H 1.38", "F–H 1.03"]}]}, "starts_in_the_search": 7540, "series": ["Ge–GeH₃, with H or OH on the centre, in which what changes is the number of OH groups on the centre", "GeH(OH)₂–GeH₃ with each etchant"], "structures_ang": {"the separate cluster": ["O -1.047 -1.792 -0.688", "Ge -0.960 -0.060 -0.128", "O -1.459 -0.061 1.626", "Ge 1.295 0.834 -0.391", "H -0.234 -2.281 -0.481", "H -2.161 0.590 -0.828", "H -0.713 -0.266 2.212", "H 1.329 2.286 0.114", "H 2.259 -0.032 0.440", "H 1.692 0.783 -1.876"], "the reactants' complex": ["O 0.815 -1.170 -1.839", "Ge 1.273 -1.646 -0.162", "O -0.250 -1.597 0.845", "Ge 2.962 -0.184 0.830", "O -1.999 1.448 1.522", "O -0.650 0.983 1.744", "F -0.135 1.237 -2.030", "O 0.609 2.551 0.025", "O -2.470 -2.100 -0.634", "O -2.454 0.678 -0.973", "H 0.488 -0.227 -1.904", "H 1.590 -3.146 -0.278", "H -0.420 -0.683 1.182", "H 4.222 -1.007 1.158", "H 2.410 0.437 2.125", "H 3.331 0.935 -0.160", "H -2.199 1.133 0.585", "H -0.102 1.593 1.159", "H 1.576 2.523 0.076", "H 0.369 2.058 -0.819", "H -3.188 -2.384 -0.048", "H -1.676 -2.004 -0.045", "H -2.517 -0.303 -0.936", "H -1.586 0.874 -1.424"], "saddle 1": ["O -0.238 -0.825 0.969", "Ge 1.387 0.077 0.804", "O 2.116 -0.714 2.376", "Ge 1.471 2.357 1.671", "O 0.567 0.870 -1.044", "O -0.319 2.008 -0.908", "F -2.940 -0.290 -2.244", "O -0.335 -2.838 -0.856", "O -0.596 -0.724 -2.491", "O -2.411 0.649 0.157", "H -0.297 -1.179 1.871", "H 2.291 -0.627 -0.229", "H 2.288 -1.658 2.240", "H 2.002 3.347 0.619", "H 0.077 2.817 2.141", "H 2.417 2.389 2.891", "H -0.062 0.018 -1.845", "H -1.137 1.611 -0.499", "H -0.276 -2.184 -0.112", "H 0.526 -3.283 -0.872", "H -1.655 -0.526 -2.412", "H -0.462 -1.591 -2.017", "H -1.721 0.035 0.502", "H -2.693 0.260 -0.712"], "intermediate 1": ["O -0.300 -0.110 -1.319", "Ge 1.104 0.100 -0.148", "O 2.297 0.880 -1.440", "Ge 0.898 2.013 1.359", "O -0.427 -2.312 0.992", "O -0.228 -0.909 1.309", "F 0.659 -1.005 3.516", "O -2.791 -0.016 1.543", "O -2.446 -1.644 -0.780", "O 1.228 0.127 -3.804", "H 0.024 -0.051 -2.240", "H 1.959 -1.170 -0.002", "H 2.187 1.842 -1.497", "H -0.453 2.022 2.095", "H 2.036 1.992 2.399", "H 1.023 3.300 0.518", "H -1.185 -2.262 0.357", "H 0.271 -0.957 2.534", "H -1.830 -0.261 1.515", "H -2.808 0.934 1.355", "H -1.703 -1.069 -1.098", "H -2.857 -1.095 -0.081", "H 1.569 -0.742 -4.064", "H 1.774 0.394 -3.018"], "saddle 2": ["O 0.554 2.279 1.258", "Ge 1.384 0.885 0.306", "O 0.628 1.581 -1.240", "Ge 0.979 -0.823 2.219", "O 1.050 -0.892 -0.250", "O 0.988 -1.274 -1.891", "F 2.038 -3.427 -1.943", "O -2.044 1.480 1.694", "O -1.738 -1.395 -1.862", "O -2.094 1.192 -1.088", "H 0.920 2.331 2.155", "H 2.888 1.221 0.211", "H 0.775 0.927 -1.945", "H 1.299 0.031 3.483", "H -0.501 -1.251 2.355", "H 1.865 -2.085 2.320", "H 0.000 -1.372 -1.955", "H 1.570 -2.502 -1.917", "H -1.955 0.604 2.101", "H -1.111 1.796 1.590", "H -2.176 -1.507 -2.719", "H -1.949 -0.465 -1.582", "H -2.233 1.245 -0.115", "H -1.137 1.422 -1.184"], "the products' complex": ["O -2.148 0.431 -1.149", "Ge -1.667 -1.262 -0.884", "O -1.728 -1.690 0.850", "Ge 1.181 -2.788 -1.266", "O -0.415 0.252 2.234", "O 0.041 -1.371 -1.430", "F -0.773 2.070 0.340", "O 2.279 -0.214 1.528", "O 1.379 0.978 -0.778", "O -1.195 4.635 0.606", "H -1.634 1.075 -0.583", "H -2.586 -2.192 -1.665", "H -1.242 -1.020 1.405", "H 0.486 -4.015 -1.878", "H 1.476 -2.985 0.230", "H 2.421 -2.350 -2.055", "H -0.573 0.984 1.584", "H -0.803 5.052 -0.175", "H 2.366 -1.155 1.314", "H 0.537 0.039 2.113", "H 0.942 0.163 -1.115", "H 0.627 1.481 -0.376", "H -1.025 3.662 0.486", "H 2.052 0.218 0.665"]}, "run_times": ["search by a learned potential (OrbMol-v2) plus a model of solvation (24 atoms): 582 s on 32 vCPUs (AMD EPYC).", "convergence of saddles, with the descents to their ends, by B3LYP-D4 in C-PCM water, in PySCF, 6 runs (24 atoms): 64 to 1,596 s each on 8 vCPUs (AMD EPYC, Intel Xeon).", "relaxation of the lowest candidates by B3LYP-D4 in C-PCM water, in PySCF, 4 runs (24 atoms): 47 to 637 s each on 8 vCPUs (AMD EPYC, Intel Xeon).", "vibrations by B3LYP-D4 in C-PCM water, in PySCF, 5 runs (24 atoms): 797 to 1,041 s each on 16 vCPUs (AMD EPYC, Intel Xeon).", "def2-TZVPD single points in PySCF, in four functionals in SMD water, and in ωB97M-V also in C-PCM and a vacuum, 11 runs (3 to 24 atoms): 18 to 964 s each on 4 vCPUs (AMD EPYC).", "search by a learned potential (OrbMol-v2) plus a model of solvation, 3 runs (3 to 10 atoms): 10 to 240 s each on 4 vCPUs (AMD EPYC).", "relaxation of the lowest candidates by B3LYP-D4 in C-PCM water, in PySCF, 5 runs (3 to 14 atoms): 17 to 349 s each on 4 vCPUs (AMD EPYC, Intel Xeon).", "vibrations by B3LYP-D4 in C-PCM water, in PySCF, 5 runs (3 to 14 atoms): 7 to 247 s each on 4 vCPUs (AMD EPYC).", "search by a learned potential (OrbMol-v2) plus a model of solvation, 2 runs (11 to 14 atoms): 72 to 355 s each on 16 vCPUs (AMD EPYC)."]}